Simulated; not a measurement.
{"formula": "ScO2", "space_group": "C2/m", "property": "lattice thermal conductivity", "of": {"temperature_K": 300}, "method": {"name": "the phonons' Boltzmann equation with three-phonon, four-phonon and isotope scattering, and wave-like tunnelling between branches, on forces from r²SCAN", "program": "The DFT code, phono3py 4.13 and FourPhonon 1.3, with our own scripts for the force constants", "known_error": "In our test of r²SCAN near 300 K on 44 crystals that are bonded in three dimensions, it lay typically 13% above single crystals' measured values and 50% above polycrystals', and one in ten was off by a factor of 2."}, "notes": ["The conductivity is a mean over directions, for the perfect lattice as it is at 0 K, whether or not that survives to this temperature.", "The force constants were fitted to the forces in 244 randomly displaced supercells, with Born charges found by perturbation theory with r²SCAN.", "The strongest bonds set the cubic forces' share, which says little of a loosely held atom.", "The carriers' medians are weighted by the heat that each mode carries, and that of the free path needn't be the product of the other two. These medians follow whichever modes still carry the heat, so more scattering can raise them.", "Branches are counted from the lowest at each wavevector.", "The phonons' mesh has 1,890 wavevectors, and a listed mode's share of the heat is that of all its equivalent wavevectors together. The modes nearest Γ also stand for the longer waves that the mesh misses, so their shares, and those of the lowest frequencies, depend on the mesh.", "Tunnelling between branches is in the conductivity, and is left out of the shares of the heat and of the medians.", "The grains' walls are taken to scatter every phonon. The values by axis within one grain have the bulk crystal's tunnelling.", "An element's sites are numbered in the order in which the structure lists them.", "Wavevectors q are in the reciprocal axes of the conventional cell.", "The remaining notes are on the crystal's structure and ground state.", "The gap in r²SCAN is typically 20 to 30% too narrow, by our tests."], "values": {"conductivity_W_per_m_K": 24, "conductivity_by_axis_W_per_m_K": {"a": 26, "b": 24, "c": 22}, "isotopically_pure_conductivity_W_per_m_K": 24, "conductivity_in_100_nm_grains_W_per_m_K": 17, "conductivity_by_axis_within_one_100_nm_grain_W_per_m_K": {"a": 18, "b": 17, "c": 15}, "frequency_below_which_heat_is_carried_in_100_nm_grains_cm-1": {"50%": 182, "90%": 344}, "percent_of_heat_by_the_lowest_three_branches_in_100_nm_grains": 67, "lattice_thermal_diffusivity_mm2_per_s": 8.4, "isochoric_heat_capacity_MJ_per_m3_K": 2.89, "heat_carriers": {"median_free_path_nm": 27, "median_speed_km_per_s": 4.4, "median_lifetime_ps": 5.8, "percent_of_heat_capacity_that_carries_half_the_heat": 2.9}, "frequency_below_which_heat_is_carried_cm-1": {"50%": 148, "90%": 313}, "percent_of_heat_by_frequency_cm-1": {"0 to 50": 8, "50 to 100": 23, "100 to 150": 20, "150 to 200": 17, "200 to 250": 12, "250 to 300": 8, "300 to 350": 5, "350 to 400": 3, "over 400": 3}, "percent_of_heat_by_branch": {"1": 24, "2": 28, "3": 24, "4": 6, "5": 6, "6": 3, "7 to 18": 9}, "modes_that_carry_the_most_heat": [{"branch": 3, "at": "q = (0, 1/15, 0)", "equivalent_wavevectors": 2, "frequency_cm-1": 54, "speed_km_per_s": 8.1, "lifetime_ps": 52, "percent_of_heat": 1.7}, {"branch": 3, "at": "q = (0, 1/15, 1/9)", "equivalent_wavevectors": 4, "frequency_cm-1": 81, "speed_km_per_s": 8.7, "lifetime_ps": 22, "percent_of_heat": 1.4}, {"branch": 3, "at": "q = (1/7, 0, 0)", "equivalent_wavevectors": 2, "frequency_cm-1": 68, "speed_km_per_s": 9.5, "lifetime_ps": 25, "percent_of_heat": 1.3}, {"branch": 3, "at": "q = (0, 0, 1/9)", "equivalent_wavevectors": 2, "frequency_cm-1": 53, "speed_km_per_s": 8.2, "lifetime_ps": 39, "percent_of_heat": 1.3}, {"branch": 3, "at": "q = (1/7, 1/15, 0)", "equivalent_wavevectors": 4, "frequency_cm-1": 86, "speed_km_per_s": 8.6, "lifetime_ps": 17, "percent_of_heat": 1.2}, {"branch": 2, "at": "q = (0, 1/15, 0)", "equivalent_wavevectors": 2, "frequency_cm-1": 37, "speed_km_per_s": 5.5, "lifetime_ps": 71, "percent_of_heat": 1.1}, {"branch": 1, "at": "q = (1/7, 0, 0)", "equivalent_wavevectors": 2, "frequency_cm-1": 34, "speed_km_per_s": 4.7, "lifetime_ps": 85, "percent_of_heat": 1.1}, {"branch": 2, "at": "q = (1/7, 1/15, 0)", "equivalent_wavevectors": 4, "frequency_cm-1": 57, "speed_km_per_s": 5.8, "lifetime_ps": 32, "percent_of_heat": 1.0}], "heat_capacity_weighted_anharmonic_linewidth_percent_of_frequency": 0.84, "cubic_forces_at_classical_thermal_displacements_percent_of_harmonic": 16, "four_phonon_percent_of_heat_carrying_phonons_scattering": 4, "tunnelling_percent_of_conductivity": 1}, "structure": {"cell": {"a": 6.569, "b": 3.368, "c": 5.746, "beta": 95.8}, "sites": [["Sc", "4i", 0.1784, 0, 0.2254], ["O", "4i", 0.1426, 0, 0.8536], ["O", "4i", 0.4012, 0, 0.5452]], "relaxed_in": "r²SCAN", "starting_structure": "a calculated one from the Open Quantum Materials Database"}, "ground_state": {"method": "r²SCAN", "program": "dft", "energy_above_hull_meV_per_atom": 77, "magnetic_order": "none"}, "notes_on_the_results": {"notes": ["The conductivity would be 4% higher without four-phonon scattering, and 1% lower in the relaxation-time approximation.", "Our own correction for the longest sound waves, which phono3py's mesh samples poorly, gives 9% of the conductivity.", "By the fitted force constants, the lowest optical mode at Γ is 198 cm⁻¹, moving the atoms mostly along b, with 85% of its kinetic energy on Sc and 15% on O; and the lowest mode of the waves that double the cell, at q = (0, 0, 1/2), is 129 cm⁻¹, moving the atoms mostly along b, with 74% of its kinetic energy on Sc and 26% on O (21% on O1).", "A separate calculation of its harmonic spectrum, by frozen waves, found no imaginary mode at its own wavevectors."]}, "run_times": {"this_property": ["Drawing of randomly displaced supercells: 2 s on 4 vCPUs (AMD EPYC).", "r²SCAN single point, 248 runs: from 4 s (18 atoms, 2×2×2 k-mesh) to 24 s (30 atoms, 16 k-points) on 4 vCPUs (AMD EPYC), summing to 37 min.", "r²SCAN DFPT permittivity and Born charges with their ground state (6 atoms, 160 k-points, further k-points of its own for the field's response): 22 s on 4 vCPUs (AMD EPYC 7R43).", "phono3py and FourPhonon, phonon Boltzmann transport with three-phonon scattering and randomly sampled four-phonon processes, after a fit of force constants to given forces (6 atoms, 1,890 three-phonon q-points): 6.2 min on 16 vCPUs (AMD EPYC).", "Together these used 4.2 vCPU-hours."]}}